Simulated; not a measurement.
{"formula": "K2TcN3", "space_group": "Cmcm", "property": "refractive index and optical absorption", "method": {"name": "r²SCAN by independent particles, moved to HSE06's gap, without excitons, local fields, phonons or spin–orbit coupling", "program": "dft", "known_error": "In our tests on 54 crystals with direct gaps over 1.2 eV, it missed the refractive index measured below the gap by 3% on average, while Abbe numbers were about a quarter too high, and absorption near the edge was often only half the measured."}, "notes": ["The onsets share the error of HSE06's gap. In our tests on 150 semiconductors to which it gave 1 to 4 eV, HSE06 missed the measured gap by 0.3 eV on average, and was up to about 1 eV too narrow in ionic ones.", "Coordinates of k are in the reciprocal axes of the conventional cell."], "values": {"refractive_index_at_long_wavelengths": 2.45, "electronic_permittivity": 6.03, "refractive_index_at_589_nm": 2.29, "refractive_index_at_589_nm_by_polarisation": {"along a": 2.43, "along b": 2.74, "along c": 1.71}, "birefringence_at_long_wavelengths": 0.311, "birefringence_at_589_nm": 1.038, "abbe_number": null, "onset_of_direct_absorption_at_1_per_μm_eV": 1.43, "onset_above_band_gap_eV": 0.22, "onset_of_direct_absorption_at_10_per_μm_eV": 1.61, "direct_absorption_at_589_nm_per_μm": 17, "efficiency_of_an_ideal_solar_cell_0.5_μm_thick_by_direct_absorption_percent": 27.6}, "structure": {"cell": {"a": 11.836, "b": 6.79, "c": 5.977}, "sites": [["K", "8g", 0.1516, 0.2879, 0.25], ["Tc", "4c", 0, 0.8345, 0.25], ["N", "4a", 0, 0, 0], ["N", "8g", 0.1201, 0.6886, 0.25]], "relaxed_in": "r²SCAN", "starting_structure": "a calculated one from the Alexandria database"}, "ground_state": {"method": "r²SCAN", "program": "dft", "energy_above_hull_meV_per_atom": 12, "magnetic_order": "none"}, "notes_on_the_results": {"notes": ["Every transition is moved up by 0.57 eV, which makes the least direct gap 1.31 eV, as in HSE06. The band gap in HSE06 is 1.21 eV, and without phonons nothing is absorbed between the two.", "The transition across r²SCAN's least direct gap, at a point near k = (1, 0.06, 0), is weak: its Kane energy 2|p|²/m is 0.02 eV, as a mean over polarisations (0.07 along a, 0.00 along b and 0.00 along c). The first transition at that point whose mean Kane energy is 1 eV or more lies 0.25 eV higher.", "Some polarisation reaches 1 per μm at 1.34 eV, and at 2.50 eV all of them do, a spread of 1.16 eV. By axis, it is first reached at 1.34 eV along a, 2.50 eV along b and 1.48 eV along c.", "Up to 8 eV, the mean ε₂, smoothed by 0.1 eV, has 6 peaks, of which the lowest in energy and the most prominent are 3.8 at 1.7 eV, 6.6 at 3.2 eV, 4.9 at 4.5 eV and 4.1 at 7.8 eV.", "Light of 589 nm lies above the direct gap, so the index there is the real part of a complex one, which we haven't tested and which can change fast with the wavelength. The mean index doesn't rise from 656 nm to 486, where it is 2.66 and 2.50, so it has no Abbe number.", "The mean indices, the absorption, its onsets and the efficiency are from n and k averaged over the three principal polarisations, whose permittivities are the eigenvalues of the complex tensor. The electronic permittivity is the mean of those eigenvalues in the static limit, and so needn't be the mean index squared. At 589 nm the three polarisations have indices of 1.71, 2.43 and 2.74, and coefficients 4πk/λ of 49, 2.1 and 0.55 per μm. Where the polarisations differ much, a real film or powder can be far from their mean, depending on its grains' size and orientation. Strong transitions at lower photon energies push at least one polarisation's ε₁ near or below zero there. Local fields and those transitions' lifetimes would move and weaken that resonance, so the values at this wavelength are only rough.", "Sunlight (AM1.5G) offers 39.3 mA/cm² above the band gap of 1.21 eV, of which a film 500 nm thick on a mirror, with no reflection at its front, absorbs 32.8 by direct transitions. With only the radiative loss of a perfect absorber with that gap, a film's efficiency would be 27.6%.", "The remaining notes are on the crystal's structure and ground state.", "The crystal's relaxation began in space group Cmc2_1 with 12 atoms in the primitive cell, and ended within 0.03 Å of the higher symmetry of space group Cmcm.", "At its size, the gap in r²SCAN is typically 20 to 40% too narrow, by our tests, and can be under half the real one."]}, "run_times": {"this_property": ["HSE06 single point with band energies (12 atoms, 64 k-points, bands at 3 k-points): 40 s on 16 vCPUs (Intel Xeon).", "r²SCAN single point with independent-particle optics (12 atoms, 144 k-points, 36-point k-mesh for the optics, 105 bands, k·p interpolation between the k-points): 93 s on 4 vCPUs (Intel Xeon).", "r²SCAN single point with independent-particle optics (12 atoms, 144 k-points, 1 k-point for the optics, 28 empty bands): 65 s on 4 vCPUs (Intel Xeon).", "Together these used 21 vCPU-minutes."]}}